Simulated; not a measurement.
{"formula": "Fe2B", "space_group": "I4/mcm", "property": "relaxed structure and ground state", "method": {"name": "r²SCANh", "program": "dft", "in_general": "The crystal is relaxed with density functional theory in a plane-wave PAW code, using r²SCANh, a hybrid of r²SCAN with a tenth of exact exchange, with spin. DFT starts from a learned potential's guess (PET-MAD or PET-OMat) where that lies near the starting structure, and from the starting structure too where the guess goes far. A few collinear magnetic orders are tried wherever a moment survives, and the relaxation keeps the starting symmetry unless such an order lowers it. All this is at 0 K, for perfectly ordered crystals, without zero-point energy, spin–orbit coupling, a Hubbard U or long-range dispersion forces. Here r²SCAN relaxes each crystal first and searches its magnetic orders. r²SCANh then relaxes it again on a coarser k-mesh, and its energy is corrected to the usual mesh by the change that r²SCAN shows between the two. That leaves an error of about 2 meV per atom in an insulator, and up to 20 in a metal. Where both functionals give a crystal no moments and a gap of over 0.15 eV, and r²SCAN shows that the coarser mesh displaces its structure, that is corrected in the same way.", "caveats": ["In a magnetic alloy or element, r²SCANh has several states of the d orbitals, and one of lower symmetry may lie below this one. In our tests in HSE06 one did in four of eight such metals, by 0.04 to 0.21 eV per atom. Opposed spins can themselves lower the symmetry and reach such a state, so the difference between the two orders may be off by as much."]}, "notes": ["In a magnetic alloy or element, r²SCANh has several states of the d orbitals, and one of lower symmetry may lie below this one. In our tests in HSE06 one did in four of eight such metals, by 0.04 to 0.21 eV per atom. Opposed spins can themselves lower the symmetry and reach such a state, so the difference between the two orders may be off by as much.", "r²SCANh began from r²SCAN's result, and ran on a coarser k-mesh. Its energy is corrected to the usual mesh by the change that r²SCAN shows between the two, which in a metal leaves it uncertain by 5 to 20 meV per atom."], "structure": {"cell": {"a": 5.088, "c": 4.289}, "sites": [["Fe", "8h", 0.1657, 0.6657, 0], ["B", "4a", 0, 0, 0.25]], "relaxed_in": "r²SCANh", "starting_structure": "a measured one from the Crystallography Open Database", "before_relaxation": {"space_group": "I4/mcm", "cell": {"a": 5.109, "c": 4.249}, "sites": [["Fe", "8h", 0.1661, 0.6661, 0], ["B", "4a", 0, 0, 0.25]]}}, "values": {"volume_Å3_per_atom": 9.25, "density_g_per_cm3": 7.33, "formation_energy_eV_per_atom": -0.183, "band_gap_eV": 0.0, "magnetic_order": "ferromagnetic", "net_spin_moment_μB_per_formula_unit": 4.91, "largest_atomic_spin_moment_μB": 2.66}, "measured": ["Measured at an unlisted temperature: a = 5.109 Å and c = 4.249 Å (Anisotropy in single-crystal refractory compounds, Proceedings of an international symposium 1, 3, 1968; COD 1511153). The relaxed volume is 0.1% larger. In the measured cell, the relaxed fractional coordinates put every atom within 0.01 Å of its measured place."], "notes_on_the_results": {"notes": ["Relaxed Fe₂B: space group I4/mcm, 6 atoms in the primitive cell, 9.25 Å³ per atom, 7.33 g/cm³", "Neighbours: Fe has 4 B at 2.18 Å and 11 Fe at 2.38 to 2.73 Å. B has 2 B at 2.14 Å and 8 Fe at 2.18 Å.", "Formation energy: −0.183 eV per atom, from ferromagnetic bcc Fe (space group Im-3m) and α-rhombohedral B (space group R-3m).", "Magnetism: ferromagnetic, with a net moment of 4.91 μB per formula unit (μ₀M = 2.061 T). The moments within atomic spheres, whose radii are about 0.4 of each atom's shortest bond and so grow with it, are Fe 2.66, B −0.24 μB. r²SCAN searched the magnetic orders from ten collinear starts, and its best with opposed spins was then relaxed in r²SCANh too. In r²SCANh that lies 180 meV per Fe above parallel spins, give or take 30 on these k-meshes. In r²SCAN itself, the best order with opposed spins lies 164 meV per Fe above parallel spins.", "r²SCAN had relaxed the crystal to 9.15 Å³ per atom.", "Band gap (r²SCANh): none, so it is a metal."]}, "run_times": {"this_calculation": ["r²SCAN single point, 17 runs: from 4 s (6 atoms, 9×9×9 k-mesh, light settings) to 33 s (6 atoms, 12×12×12 k-mesh, spin-polarised) on 4 vCPUs, summing to 2.9 min.", "r²SCAN single point, 2 runs (spin-polarised): 7 s (12 atoms, 768 k-points) and 15 s (24 atoms, 192 k-points, light settings) on 16 vCPUs.", "r²SCAN relaxation, 3 runs (spin-polarised): from 5 s (6 atoms, 9×9×9 k-mesh, 6 steps) to 24 s (12 atoms, 350 k-points, 9 steps) on 16 vCPUs (Intel Xeon), summing to 45 s.", "r²SCAN relaxation (12 atoms, 375 k-points, spin-polarised, 6 steps): 3 s on one H100 GPU.", "r²SCANh single point, 4 runs (spin-polarised): from 42 s (6 atoms, 6×6×6 k-mesh) to 3.6 min (12 atoms, 108 k-points) on 16 vCPUs, summing to 7.6 min.", "r²SCANh relaxation, 2 runs (spin-polarised, 5 steps): 5.9 min (6 atoms, 6×6×6 k-mesh) and 6.7 min (12 atoms, 108 k-points) on 16 vCPUs (Intel Xeon).", "Together these used 5.9 vCPU-hours and 3 s of an H100."]}}